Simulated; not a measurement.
{"formula": "CaMgGe", "space_group": "Pnma", "property": "point defect", "of": {"defect": "interstitial Ca"}, "method": {"name": "DD-RSH-CAM supercell at one k-point, with the atoms held where r²SCAN left them after a search in PBEsol, and corrected for its size", "program": "VASP 6.6.1, with our DFT code for the band gap and the permittivities, our DFT code for the step to the valence-band top, and pydefect 0.10.1 for the correction", "known_error": "This sort of defect wasn't checked systematically, but donors' levels deeper than 0.1 eV were 0.4 eV from measured ones on average, and anion vacancies' 0.2 eV. Any check of this hybrid's levels against measurement, here or in the notes, used r²SCAN's step from the supercell's highest filled level to the valence-band top. None was repeated with the hybrid's own step, which is used here. That step is calculated in our DFT code, and is taken to be the same in VASP."}, "notes": ["Those differ slightly, which adds to the error of any difference between the runs, and can by itself fail a check.", "Charges from +2 to 0 were calculated, in a supercell of 48 atoms whose images lie 11.2 Å apart. There, at one mean-value k-point, away from Γ, VASP relaxed nine defect structures with PBEsol, and then, with r²SCAN, the best at each charge that the defect held. A relaxation stops, often at its first step in the second functional, once it is predicted to gain under 4 meV more in the first or 8 meV in the second, and that gain is counted. One that runs out of steps may have up to 50 meV left. The size correction (after Kumagai and Oba) uses a static permittivity of 24 to 28 by axis, from our DFT code's perturbation theory with r²SCAN. That functional gives this crystal a direct gap of only 0.28 eV, so the permittivity is a rough one, from a coarse k-mesh that avoids the points of high symmetry.", "Only its likeliest places were calculated, so a lower one may have been missed. Only the nearest neighbours are listed, so longer bonds may be left out.", "A shallow level's depth isn't the hybrid's own, since the model takes its mass and permittivity from the study in r²SCAN."], "caution": "The crystal's structure or ground state is in some doubt; see the notes after the results.", "values": {"host_band_gap_eV": 0.19, "stable_charges": [2, 1, 0], "further_charges_may_be_stable": true, "transition_levels": [{"charges": "+2/+1", "above_valence_band_eV": 0.14, "below_conduction_band_eV": 0.05, "kind": "shallow donor"}, {"charges": "+1/0", "above_valence_band_eV": 0.17, "below_conduction_band_eV": 0.01, "kind": "shallow donor"}]}, "structure": {"cell": {"a": 7.5, "b": 4.439, "c": 8.33}, "sites": [["Ca", "4c", 0.0197, 0.25, 0.1805], ["Mg", "4c", 0.1428, 0.25, 0.5634], ["Ge", "4c", 0.2691, 0.25, 0.8856]], "relaxed_in": "r²SCAN", "starting_structure": "a calculated one from the Materials Project"}, "ground_state": {"method": "r²SCAN", "program": "our DFT code", "energy_above_hull_meV_per_atom": 0, "magnetic_order": "none"}, "notes_on_the_results": {"notes": ["VASP then ran DD-RSH-CAM on two of the defect's structures and on the perfect cell, with the atoms held. Those are the states that were stable in r²SCAN or might become so, and the hybrid hasn't tested any other charge. The valence-band top is the perfect cell's highest level, moved by DD-RSH-CAM's own step from its k-point to the true top, and the gap of 0.2 eV is DD-RSH-CAM's by our DFT code. The step from the perfect cell's highest filled level to the valence-band top is 0.39 eV, by two DD-RSH-CAM runs in our DFT code on r²SCAN's structures: the perfect supercell at its one k-point, and the crystal's own cell on a k-mesh. Having only one k-point shifts that level, usually downwards through the exact exchange, and counting the step from it cancels that error. DD-RSH-CAM's share of exact exchange falls from 100% at short range to 6% at long range, which is the inverse of the crystal's electronic permittivity, and is half way between at 0.4 Å.", "As the Fermi level rises through the gap, the defect's charge goes from +2 to +1, then 0. (+2/+1) is shallow: no deeper state of its electron was found, and a hydrogen-like model with a calculated band mass of 0.6 free-electron masses binds it by roughly 0.049 eV. (+1/0) is shallow: no deeper state of its electron was found, and a hydrogen-like model with a calculated band mass of 0.6 free-electron masses binds it by roughly 0.012 eV. No negative state was found to be stable in the gap.", "At a charge of +2, it has 4 Ge at 2.88 to 2.96 Å, 3 Mg at 3.30 to 3.38 Å and 3 Ca at 3.42 to 3.51 Å, and one Mg atom has moved 3.3 Å away from it.", "In DD-RSH-CAM some of the charge is in a band at a charge of +1, so that state is left out.", "Where this defect's charge is +2, an atom has left its site, or a carrier lies some way off, so the defect has no clear centre. The size correction's point charge is then put at whichever of several places, among the defect's parts, makes the correction largest. One point charge describes so extended a defect only roughly, so that energy and its levels are less sure.", "No run was made at a negative charge, since the search stops where PBEsol shows no level of the defect's own for more electrons, so such a state isn't ruled out. At a charge of +2, two of the structures began with this Ca exchanged with a nearby Mg. Low-lying results were relaxed at neighbouring charges too. The promising ones were relaxed with r²SCAN too, and were to count only where they lay over 0.05 eV below the best other structure. In VASP's runs with r²SCAN, those led to a lower structure than the rest of the search did, by 0.64 eV at +2. At +2 this Ca has taken the place of one Mg, and lies 0.11 Å from that site. So the defect is there really Ca on Mg's site, with an interstitial Mg 3.30 Å away. At +2 that Mg has 1 Mg at 2.56 Å, 4 Ge at 2.66 to 2.94 Å and 4 Ca at 2.80 to 3.30 Å. No barrier between the forms was calculated, so a higher one may persist, with other levels. With a shallow or a trapped carrier, the defect keeps the form that it has at the charge which binds that carrier. The distortions that might trap a carrier at +2 were sought only on the Ca and the atoms nearest it, which needn't include the displaced Mg. Once this Ca has the site of one Mg, and that atom lies about 3.6 Å away or more, the two are taken as separate defects, and aren't counted here. Those may together cost less.", "These further numbers aren't settled. A state at a charge of +1 isn't counted, since some of the charge is in a band. If it is counted, then by DD-RSH-CAM's own states, at +2 and +1, (+2/+1) lies 0.08 eV above the valence-band top. The energy of so spread an electron depends on the cell. At its one k-point, the perfect crystal's lowest empty level lies 0.26 eV above the conduction-band bottom, and the electron gains up to 0.12 eV by exchange with itself.", "The remaining notes are on the crystal's structure and ground state.", "Learned potentials relaxed some other structures of this formula and put them higher, and DFT didn't calculate them, so one may still be lower.", "In r²SCAN, a gap as narrow as this crystal's is often half the real one, or less."]}, "run_times": {"this_property": ["Our DFT code, r²SCAN DFPT permittivity and Born charges with their ground state (12 atoms, 144 k-points, further k-points of its own for the field's response): 99 s on 16 vCPUs (AMD EPYC).", "Our DFT code, RPA@r²SCAN dielectric matrix at one q-point with its ground state (12 atoms, 2 k-points, 1,157 empty bands, 150 eV screening cutoff): 21 s on 16 vCPUs (AMD EPYC).", "Our DFT code, DD-RSH-CAM single point (12 atoms, 54 k-points): 68 s on 16 vCPUs (AMD EPYC).", "Our DFT code, DD-RSH-CAM's screened stand-in single point with band energies, 3 runs (12 atoms, 54 k-points, bands at 4 k-points): 1.9 to 2.0 min each on 16 vCPUs (AMD EPYC), summing to 6.0 min.", "Our DFT code, r²SCAN single point (12 atoms, 45 k-points): 7 s on 4 vCPUs (AMD EPYC).", "Our DFT code, HSE06 single point with band energies, 2 runs (12 atoms, 54 k-points, bands at 4 k-points): 96 s to 2.0 min each on 16 vCPUs (AMD EPYC).", "Our DFT code, r²SCAN single point with band energies (12 atoms, 72 k-points, bands at 4 k-points): 12 s on 4 vCPUs (AMD EPYC).", "Our DFT code, r²SCAN DFPT permittivity and Born charges with their ground state (12 atoms, 45 k-points): 3.3 min on 16 vCPUs (AMD EPYC).", "Our DFT code, r²SCAN DFPT Γ-point phonons with their ground state (12 atoms, 45 k-points): 9.2 min on 16 vCPUs (AMD EPYC).", "pydefect, finite-size charge corrections, 11 runs: 2 to 4 s each on 4 vCPUs, summing to 27 s.", "Our DFT code, DD-RSH-CAM single point of the perfect supercell for the step to the valence-band top (48 atoms, 1 k-point): 9 s on 16 vCPUs (Intel Xeon).", "Our DFT code, DD-RSH-CAM single point with band edges for the step to the valence-band top (12 atoms, 72 k-points): 11 s on 16 vCPUs (Intel Xeon).", "Its runs, timed or not, include those on the perfect crystal, and the semilocal search for the defect's structures."]}}